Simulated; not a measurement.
{"formula": "AgAuF4", "space_group": "C2/c", "property": "one free layer's structure and bands, and the energy to peel it off the crystal", "method": {"name": "r²SCAN+rVV10, with HSE06 for the gap that is marked so", "program": "dft", "known_error": "In our tests its exfoliation energies lay within the wide scatter of measurements for three crystals and 35% under the one measurement for a fourth, the gaps of 11 monolayers were on average a fifth narrower than tunnelling spectra give on a substrate (which itself narrows them), and the ionisation energies of three dichalcogenides were within 0.15 eV of the usual values on a substrate, so that with the narrow gaps their affinities came out 0.4 to 0.6 eV too large, while wide-gap BN's ionisation energy was 1.5 eV too small. Those tests were all without HSE06."}, "notes": ["Energies are for each Å² that the layer has in the crystal.", "X lies along the layer's a, and Y along its b.", "The layer's other figures leave out spin–orbit coupling.", "The shortest contact between the crystal's layers is F–F.", "The layer was relaxed with about 14 Å of vacuum between its images, keeping its symmetry, and wasn't tested for distortions or unstable vibrations. Its cell is converged to about 0.3% by its stress, with any steps made between relaxations in fixed cells.", "The space group and the ground state are the bulk crystal's, as are the sizes of the errors in the later notes, though their warnings about the method hold for the layer too.", "The remaining notes are on the crystal's structure and ground state.", "r²SCAN+rVV10 puts Cu's and Ag's filled d levels too high, so such a compound's gap is typically 1 to 2 eV too narrow, and can close."], "caution": "Some of these results are doubtful; see the notes after them.", "values": {"exfoliation_energy_meV_per_Å2": 25.5, "exfoliation_energy_meV_per_atom": 104, "layer_band_gap_eV": 1.59, "layer_gap_is_direct": null, "layer_least_direct_gap_eV": 1.65, "layer_least_direct_gap_at": "Γ", "layer_band_gap_hse06_eV": 3.09, "layer_band_gap_with_spin_orbit_eV": 1.61, "layer_ionisation_energy_eV": 7.14, "layer_electron_affinity_eV": 5.55, "layer_magnetic_order": "none", "layer_thickness_between_outermost_nuclei_Å": 2.06, "layer_strain_when_freed_percent": {"least": -4.5, "greatest": 1.4}, "layer_spacing_in_the_crystal_Å": 3.33, "shortest_contact_between_layers_Å": 2.66}, "structure": {"free_layer": {"layer_group_in_its_standard_setting": "p2/b11", "cell": {"a": 3.902, "b": 12.109, "gamma": 90.0}, "columns": ["element", "x", "y", "height_Å"], "atoms": [["Ag", 0.0652, 0.75, 0.0], ["Ag", 0.9348, 0.25, 0.0], ["Au", 0.5, 0.0, 0.0], ["Au", 0.5, 0.5, 0.0], ["F", 0.1512, 0.9246, -1.032], ["F", 0.8488, 0.4246, -1.032], ["F", 0.4143, 0.1431, -0.815], ["F", 0.5857, 0.6431, -0.815], ["F", 0.4143, 0.3569, 0.815], ["F", 0.5857, 0.8569, 0.815], ["F", 0.1512, 0.5754, 1.032], ["F", 0.8488, 0.0754, 1.032]], "relaxed_in": "r²SCAN+rVV10"}, "bulk_crystal": {"cell": {"a": 9.419, "b": 4.086, "c": 8.497, "beta": 96.52}, "sites": [["Ag", "4e", 0, 0.2358, 0.25], ["Au", "4c", 0.25, 0.25, 0], ["F", "8f", 0.0511, 0.2679, 0.9119], ["F", "8f", 0.2369, 0.3905, 0.6462]], "relaxed_in": "r²SCAN+rVV10", "starting_structure": "a calculated one from the Open Quantum Materials Database"}}, "ground_state": {"method": "r²SCAN+rVV10", "program": "dft", "energy_above_hull_meV_per_atom": 42, "magnetic_order": "none"}, "notes_on_the_results": {"notes": ["The layer's gap comes out indirect, with its valence top at Γ and its conduction bottom at X, but by under 0.1 eV, too little for the method to settle.", "In HSE06, by the DFT code, at the same positions and without spin–orbit coupling, the layer's gap is 3.09 eV, direct or nearly so. The crystal's gap in HSE06 is 3.18 eV.", "In the DFT code's r²SCAN+rVV10, the layer's gap is 1.61 eV with spin–orbit coupling and 1.59 eV without.", "The remaining notes are on the crystal's structure and ground state.", "The crystal lies 42 meV per atom above another structure of this formula, a measured one (COD 4331391) in space group I4/mcm."]}, "run_times": {"this_property": ["r²SCAN+rVV10 single point, 14 runs (12 atoms): from 14 s (96 k-points) to 20 s (12 k-points, cell with vacuum) on 4 vCPUs (AMD EPYC), summing to 3.8 min.", "r²SCAN+rVV10 relaxation in a fixed cell, 7 runs (12 atoms, 12 k-points, cell with vacuum): from 10 s to 11 s (both of those: 4 steps) on 16 vCPUs (AMD EPYC), summing to 73 s.", "r²SCAN+rVV10 single point with band energies, 4 runs (12 atoms, 12 k-points): from 12 s (bands at 19 k-points, cell with vacuum) to 16 s (bands at 52 k-points, cell with vacuum) on 16 vCPUs (AMD EPYC), summing to 55 s.", "r²SCAN+rVV10 single point with band energies, 2 runs (12 atoms, 12 k-points, bands at 9 k-points): 22 s (cell with vacuum) and 24 s on 4 vCPUs (AMD EPYC).", "HSE06 single point with band energies (12 atoms, 18 k-points, bands at 3 k-points, cell with vacuum): 28 s on 32 vCPUs (AMD EPYC).", "HSE06 single point with band energies (12 atoms, 81 k-points, bands at 5 k-points): 21 s on 16 vCPUs (AMD EPYC).", "r²SCAN+rVV10+SOC single point with band energies (12 atoms, 8 k-points, bands at 13 k-points, cell with vacuum): 15 s on 16 vCPUs (AMD EPYC).", "Together these used 77 vCPU-minutes."]}}